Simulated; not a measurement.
{"formula": "LaCrAl5", "space_group": "P4/mmm", "property": "orbital make-up of the electronic states", "method": {"name": "r²SCAN, with Löwdin's projections of the states", "program": "our DFT code", "known_error": "In our tests on 61 crystals, our DFT code and VASP agreed within 0.05 eV on a centre and 1 point on a share nine times in ten, but another choice of orbitals often changes a share by 10 to 60% of itself, and typically moves a centre by 0.1 eV, or by 0.3 for an early metal's d and 0.7 for a metal's p."}, "notes": ["Our DFT code projects the states on free atoms' orbitals, made orthogonal by Löwdin's method, and our own script averages over energy, so counts and shares are approximate.", "A shell's centre is the mean energy of the middle 80% of its filled states, over all its element's atoms, and its marks are the means around their 10% and 90% points. Its count includes its share of the bonds, so a formally empty shell has one too.", "Energies are from the Fermi level, and states are counted down to −12 eV, or −17 for La 5d, Cr 3d and Al 3p. A shell may have gaps between its marks, so its centre is a mean and needn't be a level. Weight in a distant band can pull a mark far out, and the centre too.", "Densities of states are of both spins, and are converged to about 5%, except beside narrow peaks and in dips. Those at the Fermi level are averaged over about 0.1 eV, so beside a steep edge they take in its tail.", "The rest of the states lies in shells that aren't named, such as most elements' outer s, or in no orbital, as between the atoms. Most metals' empty p shells aren't projected on, so their neighbours' counts and shares take in part of that weight.", "The d shell of La is wide enough to take in part of the neighbours' states, so its weight in the filled states and at the Fermi level can be too high.", "The f shell of La is empty in the free atom, so its count is mixed in from other states, and its weight in the filled states and at the Fermi level depends much on the projection.", "The remaining notes are on the crystal's structure and ground state.", "r²SCAN puts the magnetic metals Cr, Fe and Co too low in energy beside many of their compounds, so one that has been made can seem unstable, most of all where that element is among its competing phases.", "r²SCAN can give a metal moments that are too large, or that the real one lacks, and can choose the wrong order."], "structure": {"cell": {"a": 4.456, "c": 7.126}, "sites": [["La", "1a", 0, 0, 0], ["Cr", "1b", 0, 0, 0.5], ["Al", "1c", 0.5, 0.5, 0], ["Al", "4i", 0, 0.5, 0.3092]], "relaxed_in": "r²SCAN", "starting_structure": "a guess, made by putting other elements into a known structure and scaling its cell"}, "values": {"filled_shells": {"La 5d": {"electrons_per_atom": 2.9, "centre_eV": -2.42, "lower_mark_eV": -5.5, "upper_mark_eV": -0.7}, "La 4f": {"electrons_per_atom": 0.1, "centre_eV": -1.37, "lower_mark_eV": -3.7, "upper_mark_eV": -0.1}, "Cr 3d": {"electrons_per_atom": 5.2, "centre_eV": -2.03, "lower_mark_eV": -3.7, "upper_mark_eV": -0.8}, "Al 3p": {"electrons_per_atom": 2.0, "centre_eV": -2.84, "lower_mark_eV": -7.3, "upper_mark_eV": -0.8}}, "states_at_the_fermi_level_per_eV_per_atom": 0.41, "mean_states_per_eV_per_atom_in_ranges_from_the_fermi_level": {"−1.5 to 0 eV": 0.59, "−0.3 to 0 eV": 0.39, "0 to 0.3 eV": 0.34, "0 to 1.5 eV": 0.51}, "shares_at_the_fermi_level_percent": {"Al 3p": 46, "Cr 3d": 26, "La 5d": 11, "La 4f": 4, "the rest": 13}, "states_at_the_fermi_level_per_eV_per_atom_of_its_element": {"La 5d": 0.31, "La 4f": 0.11, "Cr 3d": 0.74, "Al 3p": 0.27}}, "ground_state": {"method": "r²SCAN", "program": "our DFT code", "energy_above_hull_meV_per_atom": 193, "magnetic_order": "antiferromagnetic"}, "notes_on_the_results": {"notes": ["Within 1.5 eV of the Fermi level the density of states, per eV and atom and averaged over about 0.1 eV, is highest (1.13) at −1.40 eV. It stays above half of that from −2.63 to −0.98 eV, which reaches beyond those 1.5 eV. Within 1.5 eV of the Fermi level it is lowest (0.27) at +0.30 eV."]}, "run_times": {"this_property": ["Our DFT code, r²SCAN single point with density of states (14 atoms, 192 k-points, 1,125-point k-mesh for the density of states, spin-polarised): 20 s on 16 vCPUs (AMD EPYC)."]}}